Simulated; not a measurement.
{"material": "amorphous Ta₇₄Ti₂₆ oxide", "nominal_atomic_percent": {"O": 70.33, "Ta": 21.96, "Ti": 7.72}, "how_its_cells_were_made": "The learned potential PET-MAD-S 1.6 cooled 6 melts of about 100 atoms (starting temperature 4000 to 4400 K) at 88 to 96 K/ps, with its pressure corrected to DFT's, to 45% of their starting temperature, and then to 300 K in a few ps. VASP, in r²SCAN+rVV10 without spin, then relaxed each glass's atoms and volume at 0 K. Springs kept the hot anions from pairing. So fast a quench leaves more disorder than a real glass has, and the composition may really crystallise or unmix.", "cell": "Number 2 of 6. One cell's values scatter about the glass's.", "atoms_in_the_cell": {"O": 71, "Ta": 22, "Ti": 8}, "structure": {"method": "A learned potential's quench, last relaxed in r²SCAN+rVV10 by our DFT code.", "cubic_cell_side_angstrom": 10.89, "positions_angstrom": {"O": [[1.88, 7.39, 3.21], [3.68, 0.71, 3.51], [4.72, 10.7, 8.95], [2.09, 9.27, 1.43], [4.03, 1.05, 0.77], [2.52, 2.62, 9.28], [4.47, 4.05, 10.76], [2.3, 10.6, 9.91], [6.21, 1.68, 6.77], [3.17, 8.52, 8.12], [0.26, 5.63, 1.22], [6.17, 2.4, 1.23], [4.61, 3.18, 5.37], [5.65, 8.94, 0.29], [3.52, 7.82, 10.66], [1.6, 9.62, 4.67], [6.7, 9.87, 7.64], [7.63, 2.38, 9.46], [8.32, 8.54, 10.59], [1.91, 3.04, 0.83], [6.17, 6.31, 1.26], [6.25, 7.18, 6.29], [2.34, 5.36, 10.54], [1.35, 7.44, 6.17], [9.28, 9.12, 7.57], [8.49, 2.64, 5.53], [6.85, 4.97, 9.46], [0.87, 9.83, 7.46], [10.74, 4.24, 9.96], [6.91, 6.72, 3.75], [2.95, 0.07, 6.23], [8.99, 0.33, 3.71], [4.32, 5.75, 4.42], [10.23, 9.96, 9.61], [1.95, 4.66, 3.08], [8.86, 8.0, 5.22], [10.52, 9.74, 1.56], [0.11, 1.52, 8.9], [6.76, 4.52, 6.57], [5.61, 7.44, 8.82], [4.52, 5.13, 8.11], [8.0, 7.13, 8.05], [6.32, 1.44, 4.01], [6.98, 0.01, 10.13], [2.31, 4.93, 5.91], [5.26, 2.14, 9.3], [7.77, 4.28, 0.88], [4.8, 8.29, 2.97], [6.75, 9.48, 5.01], [1.83, 2.54, 4.82], [8.96, 5.81, 2.51], [3.93, 8.4, 5.56], [10.8, 0.96, 6.08], [6.15, 10.74, 2.14], [10.62, 6.58, 8.15], [8.57, 0.49, 1.19], [10.74, 3.9, 6.6], [3.6, 6.0, 1.73], [1.73, 5.24, 8.29], [10.3, 2.61, 3.42], [4.08, 3.3, 2.71], [0.49, 0.8, 0.55], [8.54, 0.75, 7.73], [10.41, 7.8, 3.08], [10.02, 2.79, 0.91], [0.48, 7.89, 10.21], [0.82, 0.34, 3.15], [6.79, 4.02, 3.72], [9.41, 6.24, 10.34], [7.91, 9.02, 2.54], [10.78, 5.62, 4.76]], "Ta": [[0.6, 6.05, 3.07], [10.31, 0.13, 7.86], [6.32, 5.81, 7.92], [0.94, 9.13, 2.92], [6.55, 3.0, 5.4], [2.32, 9.05, 6.53], [0.57, 2.53, 10.5], [3.2, 4.06, 4.53], [10.31, 2.6, 5.33], [4.7, 7.43, 1.31], [2.25, 0.68, 4.6], [7.62, 8.58, 6.63], [4.53, 8.76, 9.4], [6.46, 3.35, 10.49], [6.72, 0.85, 8.38], [5.13, 7.37, 4.64], [9.49, 7.98, 9.21], [0.86, 9.77, 10.88], [10.08, 1.08, 2.17], [0.7, 5.71, 6.62], [3.66, 1.13, 9.91], [7.39, 9.9, 0.69]], "Ti": [[0.72, 5.94, 9.82], [7.18, 5.25, 2.5], [5.16, 1.47, 2.4], [3.22, 4.25, 1.38], [9.53, 4.87, 0.6], [3.25, 4.44, 9.2], [7.27, 10.67, 3.72], [8.55, 7.62, 3.5]]}}, "density": {"method": "The volume that VASP's r²SCAN+rVV10 gave after the learned potential's quench.", "known_error": "It was 4% from the measured density (root mean square) in 45 oxide glasses and dense films.", "g_per_cm3": 7.07}, "thermal_conductivity": {"method": "Calculated by the harmonic theory of Allen and Feldman, in r²SCAN+rVV10 without spin, by our plane-wave PAW DFT code. That relaxed the cell's atoms again at its volume, to 0.003 eV/Å, and found its force constants by perturbation theory, at 500 eV and Γ. They were interpolated to 4×4×4 wavevectors, with the long-ranged forces of the Born charges. A mode's diffusivity sums its couplings to the others by the heat flux, and we gave that sum's delta function a Gaussian's standard deviation of 1.1 meV, which is four spacings of the lower half of the modes. The modes have Bose–Einstein statistics, and the structure is frozen at every temperature. Anharmonicity, the long free paths of sound waves, any electrons' heat and a film's interfaces are left out.", "known_error": "It usually reads low, and it failed its check on films. For about 55 bulk oxide glasses at room temperature, it gave a median 0.8 of the measured value, and 0.65 to 1.1 for eight in ten. About a quarter of those were measured as diffusivities, which we multiplied by our own heat capacities. For 19 oxide and nitride films the median was 0.8 too, but that range was 0.5 to 1.6, and it predicted the changes between one laboratory's films no better than assuming none. In–Zn and In–Ga–Zn oxides read 0.45 to 0.75, and no oxide of Hf or Zr could be checked. Other temperatures are nearly unchecked, and the cold values can be much lower still, as Si₃N₄'s was at 100 K.", "cautions": ["Some of these results are doubtful; see the notes after them."], "at_300_k_w_per_m_k": 0.838, "along_x_y_and_z_at_300_k_w_per_m_k": [0.81, 0.865, 0.838], "by_temperature_w_per_m_k": {"100 K": 0.42, "150 K": 0.579, "200 K": 0.693, "250 K": 0.776, "300 K": 0.838, "400 K": 0.917, "500 K": 0.964, "600 K": 0.993}, "notes_on_the_results": {"cautions": ["In this cell, some interpolated modes away from Γ are imaginary, and are left out."]}}, "dielectric_response": {"method": "Perturbation theory in r²SCAN+rVV10 by our DFT code, on a shifted 2×2×2 mesh, with the ions' part from the harmonic modes at Γ. One soft mode can dominate that part in a cell.", "known_error": "These weren't themselves checked against measurements. In 356 oxide cells both constants were a median 2% above those of a method in VASP, whose static constant erred by about 25% against measured oxides. That one was 1.6 to 1.8 times too high for five of nine films with much La or Zr, and only 0.4 to 0.6 of the four highest measured constants, those of Nb₂O₅, SrTa₂O₆, LaLuO₃ and a bismuth borate.", "electronic_dielectric_constant": 4.84, "static_dielectric_constant": 30.9, "mean_born_charges_e": {"O": -2.65, "Ta": 6.71, "Ti": 5.1}}, "run_times": ["r²SCAN+rVV10 relaxation, perturbation theory with a field and Allen–Feldman sums in our DFT code (101 atoms): 521 s on 16 vCPUs (AMD EPYC)."]}